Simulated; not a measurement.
{"material": "amorphous Sb₃₈Ge₁₉Ag₁₃Te₃₀", "nominal_atomic_percent": {"Ag": 13.0, "Ge": 19.0, "Sb": 38.0, "Te": 30.0}, "how_its_cells_were_made": "The learned potential PET-MAD-S 1.6 cooled 6 melts of about 100 atoms (starting temperature 1000 to 1100 K) at 7.8 to 8.5 K/ps, under 1 GPa and with its pressure corrected to DFT's, to 45% of their starting temperature, and then to 300 K in a few ps. VASP, in r²SCAN+rVV10 without spin, then relaxed each glass's atoms and volume at 0 K. The melts were cooled under a load, which was chosen to bring six trial glasses near their measured densities. So fast a quench leaves more disorder than a real glass has, and the composition may really crystallise or unmix.", "cell": "Number 3 of 6. One cell's values scatter about the glass's.", "atoms_in_the_cell": {"Ag": 13, "Ge": 19, "Sb": 37, "Te": 29}, "structure": {"method": "A learned potential's quench, last relaxed in r²SCAN+rVV10 by our DFT code.", "cubic_cell_side_angstrom": 14.273, "positions_angstrom": {"Ag": [[14.09, 3.59, 3.03], [8.0, 1.09, 2.93], [13.44, 10.9, 2.04], [3.25, 13.17, 5.61], [10.64, 2.57, 13.62], [8.33, 1.95, 6.31], [1.51, 7.24, 2.69], [13.0, 7.57, 12.67], [9.21, 13.82, 7.81], [5.37, 4.68, 7.57], [3.82, 13.49, 10.17], [11.63, 8.23, 10.28], [1.32, 5.02, 0.98]], "Ge": [[0.24, 2.39, 9.57], [7.23, 5.03, 13.83], [10.33, 11.77, 6.74], [4.33, 1.77, 10.52], [2.32, 5.77, 10.21], [9.67, 12.11, 4.36], [2.3, 3.28, 10.7], [2.45, 1.36, 5.26], [9.02, 8.37, 4.41], [11.48, 6.69, 1.61], [4.75, 5.74, 4.01], [6.69, 4.11, 4.16], [1.77, 11.23, 2.57], [9.75, 2.81, 8.37], [11.03, 13.87, 3.34], [2.65, 4.75, 4.93], [13.58, 13.91, 11.99], [12.16, 7.75, 6.41], [0.16, 6.03, 9.11]], "Sb": [[9.59, 5.53, 12.63], [8.9, 4.34, 2.54], [5.91, 12.37, 6.07], [4.96, 9.94, 4.48], [5.29, 7.79, 11.78], [1.98, 13.5, 12.29], [8.78, 11.94, 13.91], [13.42, 12.13, 10.0], [7.01, 9.9, 2.47], [6.0, 3.92, 10.2], [12.99, 11.81, 6.4], [4.1, 10.35, 11.11], [6.6, 12.82, 10.1], [7.39, 6.71, 1.62], [4.55, 6.9, 9.17], [1.08, 11.07, 13.48], [7.23, 12.66, 3.41], [10.33, 14.18, 0.7], [12.7, 12.73, 0.01], [5.77, 10.32, 14.16], [4.84, 4.65, 12.76], [1.33, 9.53, 11.09], [4.12, 9.76, 8.32], [13.22, 9.63, 4.68], [13.67, 13.39, 3.89], [6.91, 10.51, 8.34], [12.93, 2.42, 11.81], [1.15, 3.23, 13.13], [13.76, 4.01, 7.5], [10.68, 11.17, 10.18], [14.22, 0.04, 8.19], [2.26, 0.96, 0.29], [11.23, 5.14, 8.29], [12.53, 5.43, 10.91], [9.2, 13.34, 11.38], [7.68, 9.26, 11.2], [9.55, 7.86, 0.12]], "Te": [[13.62, 8.11, 1.13], [9.85, 9.1, 6.97], [13.8, 0.87, 1.3], [10.69, 10.12, 2.96], [1.61, 7.0, 12.47], [3.55, 13.13, 2.9], [10.36, 1.9, 4.37], [2.93, 3.44, 7.18], [3.08, 9.71, 0.67], [7.82, 4.8, 6.44], [4.95, 1.8, 13.16], [6.15, 13.09, 14.03], [2.11, 9.37, 4.52], [5.74, 7.54, 5.7], [11.61, 10.12, 12.64], [0.27, 5.83, 4.8], [5.86, 1.68, 4.62], [7.96, 2.56, 0.41], [2.67, 2.92, 3.01], [13.93, 1.66, 5.23], [8.54, 2.75, 10.75], [10.84, 6.3, 4.22], [3.92, 6.3, 1.6], [12.23, 4.26, 1.06], [11.3, 0.84, 9.07], [2.34, 12.53, 8.05], [9.01, 7.02, 10.21], [13.82, 8.54, 8.45], [6.59, 0.4, 7.92]]}}, "density": {"method": "The volume that VASP's r²SCAN+rVV10 gave after the learned potential's quench.", "known_error": "It was about 4% under the measured density in 32 chalcogenide glasses and films.", "g_per_cm3": 6.27}, "thermal_conductivity": {"method": "Calculated by the harmonic theory of Allen and Feldman, in r²SCAN+rVV10 without spin, by our plane-wave PAW DFT code. That relaxed the cell's atoms again at its volume, to 0.003 eV/Å, and found its force constants by perturbation theory, at 420 eV and Γ. They were interpolated to 4×4×4 wavevectors. The long-ranged forces of the Born charges are left out in this cell, where the filled and empty levels at that k-point, which may be a defect's, lie within 0.5 eV, and the levels there are smeared by 0.05 eV. A mode's diffusivity sums its couplings to the others by the heat flux, and we gave that sum's delta function a Gaussian's standard deviation of 0.32 meV, which is four spacings of the lower half of the modes. The modes have Bose–Einstein statistics, and the structure is frozen at every temperature. Anharmonicity, the long free paths of sound waves, any electrons' heat and a film's interfaces are left out.", "known_error": "It usually reads low, and it failed its check on changes. For about 35 chalcogenide glasses and films at room temperature, it gave a median of about 0.75 of the measured value, and 0.6 to 1.15 for eight in ten. Most bulk selenides read about 0.7, as did Ge₂Sb₂Te₅, the best-measured film, while one laboratory's films and two Te-rich glasses mostly read high. It followed the changes among bulk Ge–Ga–Se glasses, but among like tellurides it did worse than assuming none. Other temperatures are unchecked, and many such glasses soften or crystallise below 600 K.", "at_300_k_w_per_m_k": 0.165, "along_x_y_and_z_at_300_k_w_per_m_k": [0.159, 0.187, 0.149], "by_temperature_w_per_m_k": {"100 K": 0.155, "150 K": 0.161, "200 K": 0.163, "250 K": 0.164, "300 K": 0.165, "400 K": 0.166, "500 K": 0.166, "600 K": 0.166}}, "run_times": ["r²SCAN+rVV10 relaxation, perturbation theory and Allen–Feldman sums in our DFT code (98 atoms): 4,594 s on 16 vCPUs (Intel Xeon)."]}